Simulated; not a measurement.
{"formula": "Gd3SiI3", "space_group": "I4_132", "property": "relaxed structure and formation energy", "method": {"name": "r²SCAN+rVV10", "program": "our DFT code"}, "notes": ["A learned potential took the relaxation's first steps, and DFT finished it. No distortion of lower symmetry was looked for, except any that an order of spins or orbitals brings, so the crystal may be unstable against one.", "The values with spin–orbit coupling rest on a further run, with no atom moved and the spins started along c. All the others leave it out. In our tests on six compounds, our DFT code and VASP differed by 0.01 eV per atom on average in the coupling's effect on the formation energy.", "The hull is built from a list of measured and predicted phases of these elements, in the same method. Most of those were relaxed by a learned potential and then loosely by DFT, which in a few left the potential's cell as it was.", "The states at the Fermi level are averaged over about 0.1 eV.", "Our list of phases has no other structure of this formula, so none was compared.", "Without a U, r²SCAN+rVV10 can turn an insulating oxide or halide with moments into a metal."], "caution": "Some of these results are doubtful; see the notes after them.", "values": {"formation_energy_eV_per_atom": -1.314, "energy_above_hull_meV_per_atom": 0, "cohesive_energy_eV_per_atom": 4.46, "band_gap_eV": 0.0, "states_at_fermi_level_per_eV_per_atom": 0.35, "unenhanced_sommerfeld_coefficient_mJ_per_K2_per_mol_of_atoms": 0.83, "density_g_per_cm3": 6.58, "volume_Å3_per_atom": 31.76, "magnetic_order": "ferrimagnetic", "kind_of_order_is_decided_in_this_method": false, "net_moment_μB_per_formula_unit": 0.21, "formation_energy_with_spin_orbit_eV_per_atom": -1.302, "band_gap_with_spin_orbit_eV": 0.0, "states_at_fermi_level_with_spin_orbit_per_eV_per_atom": 0.35, "dimensions_of_bonding": 3, "is_polar": false, "nearest_neighbours_Å": {"Gd–Si": 2.82, "Gd–I": 3.16}, "neighbours": {"Gd": "2 Si at 2.82 Å (99° apart), 4 I (2 at 3.16 and 2 at 3.26 Å) and 1 Gd at 3.68 Å", "Si": "6 Gd at 2.82 Å [octahedron, angles 81 to 94°]", "I": "4 Gd (2 at 3.16 and 2 at 3.26 Å)"}, "lowest_mixture_of_other_formulas": [{"formula": "Gd4SiI5", "space_group": "C2/m", "share_of_atoms": 0.857, "formation_energy_eV_per_atom": -1.374, "structure_is_by_analogy": true}, {"formula": "Gd5Si3", "space_group": "I4/mcm", "share_of_atoms": 0.091, "formation_energy_eV_per_atom": -0.758, "structure_is_by_analogy": true}, {"formula": "Gd5Si4", "space_group": "Pnma", "share_of_atoms": 0.051, "formation_energy_eV_per_atom": -0.838, "structure_is_from": "the Materials Project"}], "energy_above_that_mixture_meV_per_atom": -24}, "structure": {"cell": {"a": 12.116}, "sites": [["Gd", "24g", 0.125, 0.1072, 0.3572], ["Si", "8a", 0.125, 0.125, 0.125], ["I", "24h", 0.125, 0.3835, 0.8665]], "relaxed_in": "r²SCAN+rVV10", "before_relaxation": {"source": "a calculated one from the Open Quantum Materials Database", "space_group": "I4_132", "cell": {"a": 12.201}, "sites": [["Gd", "24g", 0.125, 0.1067, 0.3567], ["Si", "8a", 0.125, 0.125, 0.125], ["I", "24h", 0.125, 0.3816, 0.8684]]}}, "notes_on_the_results": {"notes": ["Through its 4 I, Gd shares edges with 2 Gd, and corners with 8 Gd (Gd–I–Gd 79 to 170°). That count leaves out Si.", "The formation energy is relative to ferromagnetic hcp Gd, diamond Si and solid I₂.", "The Gd₅Si₃ in the mixture lies 12 meV per atom below a measured form, which is in space group P6_3/mcm (COD 1533596).", "The relaxed crystal is itself among the listed phases, one built by analogy with a form of Ce₃SiI₃.", "The magnetic order is undecided, since the lowest states are too close to rank with confidence. Its opposed Gd moments are equal, as in an antiferromagnet, and it counts as ferrimagnetic only because the cell that was calculated lacks the symmetry that relates their sites in the structure that is given.", "In its magnetic order, a distortion shifts atoms by up to 0.03 Å, which is averaged out in the structure that is given.", "r²SCAN+rVV10 can choose the wrong magnetic order in a metal."], "on_the_method": {"known_error": "On compounds with a large volume per atom in our tests, it missed measured formation enthalpies by 0.06 eV per atom and volumes by 1.7% on average. Its competing phases and elements may have used any of our builds. Put on one zero, their energies agreed within 0.13 meV per atom in nine of ten, but about one magnetic run in fifty ended in another state."}}, "run_times": {"relaxation_and_ground_state": ["The learned potential PET-OMat, first guess at the structure, which DFT may not use (28 atoms): 7 s on 4 vCPUs (Intel Xeon).", "Our DFT code, r²SCAN+rVV10 single point, 36 runs (spin-polarised): from 15 s (28 atoms, 3×3×3 k-mesh) to 2.4 min (28 atoms, 96 k-points) on 16 vCPUs, summing to 42 min.", "Our DFT code, r²SCAN+rVV10 relaxation, 3 runs (28 atoms, 4×4×4 k-mesh, spin-polarised): from 56 s (4 steps) to 3.0 min (5 steps) on 16 vCPUs (AMD EPYC), summing to 5.1 min.", "Our DFT code, r²SCAN+rVV10 single point with band energies (28 atoms, 5×5×5 k-mesh, bands at 43 k-points, spin-polarised): 2.6 min on 16 vCPUs (AMD EPYC).", "Our DFT code, r²SCAN+rVV10 single point with density of states (28 atoms, 3×3×3 k-mesh, 6×6×6 k-mesh for the density of states, spin-polarised): 87 s on 16 vCPUs (AMD EPYC).", "Our DFT code, r²SCAN+rVV10+SOC single point with density of states (28 atoms, 3×3×3 k-mesh, 6×6×6 k-mesh for the density of states): 12 min on 16 vCPUs (Intel Xeon).", "Together these used 17 vCPU-hours."]}}